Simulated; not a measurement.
{"formula": "C16H18N2O", "space_group": "P-1", "property": "band gap", "method": {"name": "HSE06, without phonons or spin–orbit coupling, but for the values that name the coupling", "program": "dft", "known_error": ""}, "notes": ["Coordinates of k are in the reciprocal axes of the conventional cell."], "structure": {"cell": {"a": 6.879, "b": 8.708, "c": 11.957, "alpha": 71.86, "beta": 80.18, "gamma": 79.15}, "sites": [["C", "2i", 0.0251, 0.2294, 0.432], ["C", "2i", 0.0353, 0.8973, 0.1624], ["C", "2i", 0.0274, 0.3745, 0.8163], ["C", "2i", 0.0881, 0.2049, 0.8507], ["C", "2i", 0.1614, 0.5644, 0.2196], ["C", "2i", 0.1784, 0.6751, 0.6033], ["C", "2i", 0.1957, 0.63, 0.7351], ["C", "2i", 0.2203, 0.8353, 0.2017], ["C", "2i", 0.2174, 0.3171, 0.0219], ["C", "2i", 0.2257, 0.5224, 0.5595], ["C", "2i", 0.2261, 0.4711, 0.9242], ["C", "2i", 0.2852, 0.6681, 0.2276], ["C", "2i", 0.2751, 0.1217, 0.9037], ["C", "2i", 0.291, 0.707, 0.7905], ["C", "2i", 0.3091, 0.6085, 0.9085], ["C", "2i", 0.3356, 0.7873, 0.5374], ["H", "2i", 0.015, 0.1803, 0.5285], ["H", "2i", 0.0181, 0.9728, 0.8607], ["H", "2i", 0.0685, 0.1271, 0.394], ["H", "2i", 0.0635, 0.2948, 0.0549], ["H", "2i", 0.1429, 0.306, 0.4044], ["H", "2i", 0.1123, 0.442, 0.5946], ["H", "2i", 0.2117, 0.4346, 0.2397], ["H", "2i", 0.2338, 0.5597, 0.463], ["H", "2i", 0.2864, 0.3243, 0.0952], ["H", "2i", 0.3166, 0.9167, 0.2081], ["H", "2i", 0.3044, 0.9028, 0.5595], ["H", "2i", 0.3336, 0.8151, 0.4419], ["H", "2i", 0.3474, 0.8217, 0.7504], ["H", "2i", 0.375, 0.6348, 0.9749], ["H", "2i", 0.3693, 0.4524, 0.584], ["H", "2i", 0.4334, 0.6173, 0.2529], ["H", "2i", 0.4518, 0.1155, 0.026], ["H", "2i", 0.4851, 0.7288, 0.5585], ["O", "2i", 0.3686, -0.0025, 0.8785], ["N", "2i", 0.1531, 0.4842, 0.8198], ["N", "2i", 0.3305, 0.1794, 0.983]], "relaxed_in": "r²SCAN+rVV10", "starting_structure": "a measured one from the Crystallography Open Database"}, "values": {"band_gap_eV": 3.75, "gap_type": "direct", "valence_top_at": "zone-boundary point k = (0, 0.5, 0.5)", "conduction_bottom_at": "zone-boundary point k = (0, 0.5, 0.5)", "least_direct_gap_eV": 3.75, "band_gap_with_spin_orbit_eV": 3.75}, "ground_state": {"method": "r²SCAN+rVV10", "program": "dft", "energy_above_hull_meV_per_atom": 150, "band_gap_eV": 2.96, "magnetic_order": "none"}, "notes_on_the_results": {"notes": ["Spin–orbit coupling doesn't change the gap in r²SCAN on this structure, and so is taken not to change HSE06's.", "The remaining notes are on the crystal's structure and ground state.", "Its volume ends 7% smaller than in the measured structure from which it began. The calculation leaves out thermal and zero-point expansion."]}, "run_times": {"this_property": ["HSE06 single point with band energies (74 atoms, 18 k-points, bands at 6 k-points): 61 s on 32 vCPUs (Intel Xeon).", "r²SCAN single point, 2 runs (74 atoms): 13 s (18 k-points) and 15 s (72 k-points) on 16 vCPUs.", "r²SCAN single point with band energies, 3 runs (74 atoms, 18 k-points): from 20 s (bands at 15 k-points) to 32 s (bands at 24 k-points) on 16 vCPUs, summing to 80 s.", "r²SCAN+SOC single point with band energies (74 atoms, 18 k-points, with a search for the band edges over many further k-points): 47 s on 16 vCPUs (Intel Xeon).", "Together these used 74 vCPU-minutes.", "Of these, the runs added for a study of the band edges with spin–orbit coupling (methods run: r²SCAN, r²SCAN+SOC) used 41 vCPU-minutes.", "A calculation may also rest on runs that weren't added for it."]}}